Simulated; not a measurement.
{"formula": "BaCa2MgSi2O8", "space_group": "P-3", "property": "point defect", "of": {"defect": "Mg vacancy"}, "method": {"name": "HSE06 supercell at one k-point, with the atoms held where r²SCAN left them after a search in PBEsol, and corrected for its size", "program": "VASP 6.6.1, with our DFT code for the band gap and the permittivities, and pydefect 0.10.1 for the correction", "known_error": "This sort of defect wasn't checked systematically, but donors' levels deeper than 0.1 eV were 0.3 eV from measured ones on average, and anion vacancies' 0.5 eV; it binds localised holes less deeply than our study in r²SCAN, by up to 2 eV in the widest gaps."}, "notes": ["Charges from +4 to −2 were calculated, in a supercell of 112 atoms whose images lie 10.9 Å apart. There, at one mean-value k-point, away from Γ, VASP relaxed 32 defect structures with PBEsol, and then, with r²SCAN, the best at each charge that the defect held. A relaxation stops, often at its first step in the second functional, once it is predicted to gain under 4 meV more in the first or 8 meV in the second, and that gain is counted. One that runs out of steps may have up to 50 meV left. The size correction (after Kumagai and Oba) uses a static permittivity of 10.2 to 13.8 by axis.", "At a charge of 0 or above, the vacancy's holes can bond the anions around it in many ways. So further starting structures brought those anions together, or moved one towards the empty site. The most promising new structures, if any, were also relaxed in r²SCAN, and count where it finds them clearly lower. A still lower one isn't ruled out.", "Each charge's spin was chosen at a k-point that splits degenerate levels, and in PBEsol unless another came close there, so a higher one may be the true one. Only the nearest neighbours are listed, so longer bonds may be left out.", "The remaining notes are on the crystal's structure and ground state.", "The gap in r²SCAN is typically 20 to 30% too narrow, by our tests."], "caution": "Some of these results are doubtful; see the notes after them.", "values": {"host_band_gap_eV": 6.93, "stable_charges": null, "transition_levels": [{"charges": "+2/+1", "above_valence_band_eV": null, "below_conduction_band_eV": null}, {"charges": "+1/-1", "above_valence_band_eV": null, "below_conduction_band_eV": null}, {"charges": "-1/-2", "above_valence_band_eV": 1.1, "below_conduction_band_eV": 5.83}]}, "structure": {"cell": {"a": 5.425, "c": 6.8}, "sites": [["Ba", "1a", 0, 0, 0], ["Ca", "2d", "1/3", "2/3", 0.3407], ["Mg", "1b", 0, 0, 0.5], ["Si", "2d", "1/3", "2/3", 0.7727], ["O", "2d", "1/3", "2/3", 0.0085], ["O", "6g", 0.1163, 0.3544, 0.6752]], "relaxed_in": "r²SCAN", "starting_structure": "a measured one from the Crystallography Open Database"}, "ground_state": {"method": "r²SCAN", "program": "our DFT code", "energy_above_hull_meV_per_atom": 0, "magnetic_order": "none"}, "notes_on_the_results": {"notes": ["VASP then ran HSE06 on five of the defect's structures and on the perfect cell, with the atoms held. Those are the states that were stable in r²SCAN or might become so, and the hybrid hasn't tested any other charge. The valence-band top is the perfect cell's highest level, moved by r²SCAN's step from its k-point to the true top, and the gap of 6.9 eV is HSE06's by our DFT code.", "As the Fermi level rises through the gap, the defect's charge seems to go from +2 to +1, then −1, then −2. (+2/+1) isn't settled, and came out 0.82 eV above the valence-band top and 6.12 eV below the conduction-band bottom. (+1/−1) isn't settled: at a charge of 0, a further hole may well be held like the one before it, but this method can't show by how much. Whatever that state's energy, the charges +1 and −1 cross 0.92 eV above the valence-band top and 6.01 eV below the conduction-band bottom, so the acceptor level is at least that deep. The charge of +1 may not be stable at all, since the state at a charge of 0 may lie lower. (−1/−2) lies 1.10 eV above the valence-band top and 5.83 eV below the conduction-band bottom.", "Counting from the valence-band top, the study from r²SCAN's energies, in the same gap, has (+2/−1) unsettled at 0.65 eV; (−1/−2) at 1.74 eV. That study's energy at a charge of −1 isn't plain r²SCAN's, whose self-interaction tends to spread a carrier. The trapped hole's energy is taken from its orbital, as calculated in the same structure without that carrier. Not all of that study's levels are settled.", "At a charge of −2, its 6 nearest O (at first 2.07 Å away) move about 0.1 Å outwards. At a charge of −1, with one unpaired electron and 88% of the atoms' spin on two O, its 6 nearest O (at first 2.07 Å away) move about 0.15 Å outwards. At a charge of +1, with one unpaired electron and 96% of the atoms' spin on two O, one Si atom nearby moves 1.0 Å away from the site, and then has 4 O at 1.58 to 1.79 Å, while one other Si atom moves 0.9 Å away from the site, and two O have formed a bond of 1.35 Å. At a charge of +2, with two unpaired electrons and 88% of the atoms' spin on two O, one Si atom nearby moves 1.0 Å away from the site, and then has 4 O at 1.59 to 1.78 Å, while one other Si atom moves 0.9 Å away from the site, and two O have formed a bond of 1.25 Å.", "At a charge of +2, HSE06 leaves a force of 2.2 eV/Å, net of any in the perfect cell, on an atom, so that state might gain up to some tenths of an eV by relaxing. With self-interaction taken out, the study in r²SCAN traps a hole 1.74 eV from the valence-band top, at a charge of −1. Methods can differ by half an eV or more on such a carrier, even on one structure.", "These further numbers aren't settled. By HSE06's own states, at +2, +1, 0, −1 and −2, (0/−1) lies 0.16 eV inside the valence band.", "HSE06 often makes so wide a gap too narrow, by a few tenths of an eV or, in the widest, by over 2 eV, so levels may lie further from one edge or both than is given, and one just inside the true gap may be missed.", "The remaining notes are on the crystal's structure and ground state.", "Learned potentials relaxed some other structures of this formula and put them higher, and DFT didn't calculate them, so one may still be lower."]}, "run_times": {"this_property": ["Our DFT code, r²SCAN single point (14 atoms, 72 k-points): 8 s on 4 vCPUs (AMD EPYC).", "Our DFT code, HSE06 single point with band energies (14 atoms, 36 k-points, bands at 1 k-point): 34 s on 16 vCPUs (AMD EPYC).", "Our DFT code, r²SCAN single point with band energies (14 atoms, 135 k-points, bands at 4 k-points): 8 s on 4 vCPUs (AMD EPYC).", "Our DFT code, r²SCAN DFPT Γ-point phonons, permittivity and Born charges with their ground state (14 atoms, 72 k-points, further k-points of its own for the field's response): 18 s on 16 vCPUs (AMD EPYC).", "pydefect, finite-size charge corrections, 43 runs: 2 to 4 s each on 4 vCPUs, summing to 1.9 min.", "Its runs, timed or not, include those on the perfect crystal, and the semilocal search for the defect's structures."]}}